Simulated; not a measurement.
{"formula": "Nb12IrIn3", "space_group": "Pmmm", "property": "Mössbauer parameters", "of": {"nucleus": "193Ir"}, "method": {"name": "r²SCAN", "program": "dft", "known_error": "These runs use's own PAW data, which differ from the ground state's."}, "notes": ["Spin–orbit coupling is left out, which can move the gradients at and beside Ir and In. In our tests it moved some heavy elements' by next to nothing, and Bi's in Bi₂Se₃ by over half."], "values": {"sites": {"Ir": {"isomer_shift_mm_per_s": 1.63, "quadrupole_splitting_mm_per_s": 0.41, "Vzz_1e21_V_per_m2": 2.68, "asymmetry": 0.08, "Vzz_axis": "along a"}}}, "structure": {"cell": {"a": 5.246, "b": 5.255, "c": 10.591}, "sites": [["Nb", "2i", 0.2575, 0, 0], ["Nb", "2j", 0.2435, 0, 0.5], ["Nb", "2r", 0, 0.5, 0.1158], ["Nb", "2r", 0, 0.5, 0.3692], ["Nb", "4v", 0.5, 0.257, 0.2412], ["Ir", "1f", 0.5, 0.5, 0], ["In", "1h", 0.5, 0.5, 0.5], ["In", "2q", 0, 0, 0.25]], "relaxed_in": "r²SCAN", "starting_structure": "a calculated one from the Alexandria database"}, "ground_state": {"method": "r²SCAN", "program": "dft", "energy_above_hull_meV_per_atom": 17, "magnetic_order": "none"}, "notes_on_the_results": {"notes": ["The parameters are for atoms at rest. Velocities are for the γ ray of 73 keV. The splitting has the sign of eQVzz, for the ground level's tabulated quadrupole moment Q of +751 mb (Stone, IAEA, INDC(NDS)-0833, 2021).", "By Löwdin's projections in the DFT code, Ir's d orbitals hold 7.76 electrons, and dxy + dx²−y² − (dxz + dyz)/2 − dz² is +0.01, with z along the axis of Vzz. These counts move charge from anions to cations, so they compare only between sites with like neighbours, and to about 0.03 electron. A positive imbalance makes Vzz more positive, but uneven p orbitals, which aren't counted, often outweigh it.", "The isomer shift is against Ir metal, from the density at the nucleus by a straight line that is fitted to the measured shifts of 7 sites. So few sites make the known error itself unsure, and five of them are complex ions, which we calculated in salts of our own choice."]}, "run_times": {"this_property": ["r²SCAN single point with electric field gradients (16 atoms, 648 k-points): 97 s on 4 vCPUs (Intel Xeon).", "r²SCAN single point with electric field gradients on a coarser k-mesh as a check (16 atoms, 294 k-points): 82 s on 4 vCPUs (Intel Xeon).", "r²SCAN single point (16 atoms, 294 k-points): 20 s on 16 vCPUs (AMD EPYC).", "Together these used 17 vCPU-minutes."]}}